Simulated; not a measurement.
{"formula": "Bi2ZnSnO6", "space_group": "P2_1/c", "property": "Mössbauer parameters", "of": {"nucleus": "119Sn"}, "method": {"name": "r²SCAN", "program": "dft", "known_error": "In our tests its isomer shifts missed 27 measured ones by 0.12 mm/s on average, and its splittings were typically a quarter off, and too large for tin(II)."}, "notes": ["The parameters are for atoms at rest. Velocities are for the γ ray of 23.87 keV. The splitting has the sign of eQVzz, for the excited level's tabulated quadrupole moment Q of −132 mb (Stone, IAEA, INDC(NDS)-0833, 2021).", "The isomer shift is against CaSnO₃ or SnO₂, from the density at the nucleus by a straight line that is fitted to the measured shifts of 27 sites. How well it ranks similar crystals hasn't been tested.", "Spin–orbit coupling is left out, which can move the gradients at and beside Bi and Sn. In our tests it moved some heavy elements' by next to nothing, and Bi's in Bi₂Se₃ by over half.", "The remaining notes are on the crystal's structure and ground state.", "With spin–orbit coupling a gap in r²SCAN is usually too narrow, so it needn't be nearer the real one than the gap without."], "structure": {"cell": {"a": 5.516, "b": 5.886, "c": 9.616, "beta": 124.58}, "sites": [["Bi", "4e", 0.2416, 0.0473, 0.751], ["Zn", "2a", 0, 0, 0], ["Sn", "2d", 0.5, 0, 0.5], ["O", "4e", 0.1352, 0.183, 0.4501], ["O", "4e", 0.2743, 0.6958, 0.4482], ["O", "4e", 0.3656, 0.036, 0.2506]], "relaxed_in": "r²SCAN", "starting_structure": "a calculated one from the Alexandria database"}, "values": {"sites": {"Sn": {"isomer_shift_mm_per_s": 0.21, "quadrupole_splitting_mm_per_s": -0.18, "Vzz_1e21_V_per_m2": 2.04, "asymmetry": 0.67, "Vzz_axis": "at 68° to its shortest bond (to O)"}}}, "ground_state": {"method": "r²SCAN", "program": "dft", "energy_above_hull_meV_per_atom": 72, "magnetic_order": "none"}, "notes_on_the_results": {"notes": ["By Löwdin's projections, Sn's valence shell holds 0.86 s and 1.54 p electrons, of which the p orbital along the axis of Vzz holds 0.51 electrons, and the two across it 0.52 each on average. These counts move charge from anions to cations, so they compare only between sites with like neighbours, and to about 0.03 electron. In our tests an imbalance of under 0.2 electron followed the gradient poorly. In a few test crystals an s electron was worth about +3.6 mm/s of shift, and a p electron −0.4.", "The remaining notes are on the crystal's structure and ground state.", "Without spin–orbit coupling, a wide gap in r²SCAN of an oxide of Bi is typically within about 10% of the measured edge of absorption."]}, "run_times": {"this_property": ["r²SCAN single point with electric field gradients (20 atoms, 150 k-points): 12 s on 16 vCPUs (AMD EPYC).", "r²SCAN single point (20 atoms, 150 k-points): 18 s on 16 vCPUs (AMD EPYC).", "Together these used 8.0 vCPU-minutes."]}}